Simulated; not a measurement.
{"formula": "KLaSiO4", "space_group": "Pnma", "property": "band gap", "method": {"name": "HSE06, without phonons or spin–orbit coupling, but for the values that name the coupling", "program": "dft"}, "notes": ["Coordinates of k are in the reciprocal axes of the conventional cell."], "values": {"band_gap_eV": 6.47, "gap_type": "direct", "valence_top_at": "Γ", "conduction_bottom_at": "Γ", "least_direct_gap_eV": 6.47, "band_gap_with_spin_orbit_eV": 6.46}, "structure": {"cell": {"a": 7.302, "b": 5.555, "c": 9.584}, "sites": [["K", "4c", 0.151, 0.25, 0.0826], ["La", "4c", -0.0001, 0.25, 0.6929], ["Si", "4c", 0.2291, 0.25, 0.416], ["O", "4c", 0.0066, 0.25, 0.4301], ["O", "4c", 0.3123, 0.25, 0.575], ["O", "8d", 0.2086, 0.5078, 0.8324]], "relaxed_in": "r²SCAN", "starting_structure": "a guess, made by putting other elements into another crystal's structure, and relaxing or resizing it with learned potentials"}, "ground_state": {"method": "r²SCAN", "program": "dft", "energy_above_hull_meV_per_atom": 0, "band_gap_eV": 5.15, "magnetic_order": "none"}, "notes_on_the_results": {"notes": ["The valence bands are as high at a point near k = (0.17, 0, 0), to within 0.01 eV.", "The gap with spin–orbit coupling is HSE06's, less the 0.01 eV that the coupling takes from the gap in r²SCAN on this structure."], "on_the_method": {"known_error": "In our tests on 19 crystals other than halides to which it gave over 6 eV, HSE06 missed the measured gap, mostly an edge of absorption, by 0.65 eV on average, and was usually too narrow."}}, "run_times": {"this_property": ["HSE06 single point with band energies (28 atoms, 18 k-points, bands at 8 k-points): 14 s on 16 vCPUs (AMD EPYC).", "r²SCAN+SOC single point with band energies (28 atoms, 24 k-points, with a search for the band edges over many further k-points): 29 s on 16 vCPUs (Intel Xeon).", "Together these used 11 vCPU-minutes.", "Of these, the runs added for a study of the band edges with spin–orbit coupling (methods run: r²SCAN+SOC) used 7.7 vCPU-minutes.", "A calculation may also rest on runs that weren't added for it."]}}